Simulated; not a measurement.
{"formula": "Ca3Ir2Sn4", "space_group": "C2/m", "property": "optical response and colour of a metal", "method": {"name": "r²SCAN", "program": "dft", "known_error": "In our tests on 21 metals, its reflectance near 633 nm missed the measured one by 4 percentage points in the median, but by 19 to 28 in copper, TiN and AuAl₂, and in an earlier test by 38 in VN."}, "notes": ["The spectrum is that of independent particles, without local fields or spin–orbit coupling. The free electrons' damping isn't calculated, but taken as 0.1 eV. The transitions between bands are smeared by 0.1 eV, and their lifetimes, which would smooth peaks and dips, are left out.", "A reflectance is a flat surface's at normal incidence, and the colour is that of its mirror reflection in daylight. They and ε are means over polarisations. The film is free-standing and has that mean ε, and the sunlight is AM1.5G. The sphere is far smaller than the wavelength, and a value for a range is a mean over photon energy.", "The lowest plasmon is taken as the first energy at which ε₁ rises through zero with an ε₂ under 2, or under 5 if that zero is sharp. The strongest peak of energy loss can lie far higher. Over 8 eV ε₁ often grazes zero, so the plasmon can be many eV wide, and another zero could have counted. Its energy hasn't been tested against measurement."], "caution": "The crystal's structure or ground state is in some doubt; see the notes after the results.", "values": {"unscreened_plasma_energy_of_free_electrons_eV": 3.09, "least_unscreened_plasma_energy_over_polarisations_eV": 2.24, "polarisation_of_plasmon_and_onset": "in the direction in which the crystal conducts best", "lowest_plasmon_eV": 13.33, "interband_onset_eV": null, "reflectance_percent": {"450 nm": 46, "550 nm": 45, "633 nm": 48, "650 nm": 50}, "permittivity_at_633_nm": {"ε1": -0.91, "ε2": 13}, "interband_ε2": {"0.5 eV": 50, "0.75 eV": 37, "1 eV": 29, "1.25 eV": 22, "1.5 eV": 20, "2 eV": 12, "3 eV": 11, "5 eV": 6.8}, "plasmonic_quality_−ε1/ε2_at_633_nm": 0.07, "colour_CIELAB": {"L*": 73, "a*": 2, "b*": -1, "C*": 2}, "sunlight_absorbed_by_an_opaque_piece_percent": 47, "daylight_through_a_10_nm_film_percent": 34, "width_of_hyperbolic_range_eV": 0.0, "absorption_of_a_small_sphere_in_water_um2_per_um3": {"400 to 700 nm": 19, "700 to 1350 nm": 5.9}, "mean_interband_ε2_from_800_to_2500_nm": 30}, "structure": {"cell": {"a": 11.154, "b": 4.681, "c": 9.1, "beta": 108.85}, "sites": [["Ca", "2a", 0, 0, 0], ["Ca", "4i", 0.3804, 0, 0.3138], ["Ir", "4i", 0.3381, 0, 0.6744], ["Sn", "4i", 0.1199, 0, 0.4252], ["Sn", "4i", 0.2844, 0, 0.9265]], "relaxed_in": "r²SCAN", "starting_structure": "a calculated one from the Alexandria database"}, "ground_state": {"method": "r²SCAN", "program": "dft", "energy_above_hull_meV_per_atom": 75, "magnetic_order": "none"}, "notes_on_the_results": {"notes": ["The free electrons' plasma energy is 3.09 eV (3.9 along b, 2.9 at 7° from c and 2.2 nearly perpendicular to the bc plane). The plasmon is given for light polarised in the direction in which the crystal conducts best. With the transitions between bands, the lowest plasmon lies at 13.33 eV, where that polarisation's ε₁ rises through zero and ε₂, with the free electrons' part, is 0.69.", "For light polarised in the direction in which the crystal conducts best, the ε₂ of the transitions between bands is already over 1 at 0.3 eV, the lowest energy that is looked at, so no onset is given. A clear window, in which it stays under 1 just above the plasmon, is looked for only where the plasmon lies under 5 eV.", "At 633 nm, by axis, ε is −4.9 + 13i along b, 0.00 + 14i at 33° from a and 2.2 + 11i at 52° from c. Depending on the polarisation, the reflectance runs from 41 to 56%, a contrast of 15 points.", "The absorption of a small sphere of it in water has no strong, clear peak between 0.5 and 5 eV, but rises to 64 μm² per μm³ by 5 eV. The sphere's plasmon needs ε₁ near −3.5 and a small ε₂.", "From 0.39 eV to 6.53 eV, ε₁ is negative for one polarisation and positive for another. But to count as hyperbolic it has to be larger in size than ε₂ in both, and no such range is 0.05 eV wide. Within that stretch it comes nearest at 1.08 eV, where ε is −15 + 31i at 12° from c and 12 + 14i at 31° from a.", "The remaining notes are on the crystal's structure and ground state.", "Started from a learned potential's guess instead, DFT relaxes the crystal into another form, with space group C2/m and 22.79 Å³ per atom, which is 20 meV per atom lower, and which the energy above the hull doesn't count."]}, "run_times": {"this_property": ["r²SCAN single point with independent-particle optics (9 atoms, 288 k-points, 144-point k-mesh for the optics, 149 bands, k·p interpolation between the k-points): 1.8 min on 4 vCPUs (AMD EPYC)."]}}